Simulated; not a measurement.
{"formula": "UNi2", "space_group": "P6_3/mmc", "property": "altermagnetism and spin splitting", "method": {"name": "r²SCAN", "program": "dft", "known_error": "Its classing of a given order agreed with a second analysis for all 137 antiferromagnets in our tests, so it is as sure as the calculated order and structure."}, "notes": ["The values leave out spin–orbit coupling.", "The remaining notes are on the crystal's structure and ground state.", "A partly filled 5f shell has several states in r²SCAN, and a calculation can end in one that is up to 0.1 eV per atom above the lowest, with another gap and another ranking of the magnetic orders. In our tests, r²SCAN's volumes for metals with moments on uranium ran from 4% too small to 7% too large.", "The moments on uranium are the spins alone, without the orbital moment, which opposes the spin and is usually as large or larger. The real moments on uranium, and their order, may be quite different, and in many such metals they vanish.", "DFT can miss strong correlation in the 5f bands of uranium, so the real states at the Fermi level may be quite different.", "r²SCAN can give a metal moments that are too large, or that the real one lacks, and can choose the wrong order."], "caution": "The crystal's structure or ground state is in some doubt; see the notes after the results.", "values": {"is_altermagnet": false, "largest_spin_moment_within_a_sphere_μB": 1.54, "best_other_order_less_best_altermagnet_meV_per_magnetic_atom": -22}, "structure": {"cell": {"a": 4.897, "c": 8.248}, "sites": [["U", "4f", "1/3", "2/3", 0.0569], ["Ni", "2a", 0, 0, 0], ["Ni", "6h", 0.8354, 0.6708, 0.25]], "relaxed_in": "r²SCAN", "starting_structure": "a measured one from the Crystallography Open Database"}, "ground_state": {"method": "r²SCAN", "program": "dft", "energy_above_hull_meV_per_atom": 30, "magnetic_order": "antiferromagnetic", "kind_of_order_is_decided_in_this_method": false}, "notes_on_the_results": {"notes": ["In the calculated order, spins are opposed in 1/3 of the U–U pairs at 2.98 Å and in none at 3.19 Å. The real crystal's pattern can be another.", "It isn't an altermagnet, since a translation takes one spin's atoms to the other's, which makes the two spins' bands the same at every k-point. Of the orders that were searched, the best altermagnet lies 22 meV per U higher. That compares the best order of each sort on the structure and k-points of the search's rougher runs, and so leaves out what each gains by relaxing.", "The remaining notes are on the crystal's structure and ground state.", "The magnetic order is undecided, since the lowest states are too close to rank with confidence.", "In its magnetic order, a distortion strains the crystal by up to 0.5% and shifts atoms by up to 0.03 Å, which is averaged out in the structure that is given."]}}